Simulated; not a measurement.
{"step": "Sc(acac)3* → Sc(acac)2* + acac*", "covered_by": "acac*, 3 in the cell, or 1.5 a nm²", "abbreviations": {"acac": "acetylacetonate, C5H7O2"}, "face": "Al₃Sc(111)", "about": "Part of a network of reactions for the thermal atomic layer deposition of Al3Sc on itself. The slab was cut from the crystal at rev-vdW-DF2's lattice (a = 4.094 Å), and is 7.3 Å thick, with its lowest 50% of atoms held and Al and Sc outermost. In rev-vdW-DF2 it had the lowest surface energy of 9 endings of 5 low-index faces that aren't polar, each in its smallest cell, at chemical potentials midway between those of the film's equilibria with its two neighbouring solids. In rev-vdW-DF2's tests of this slab with Cl, CO and an adatom, a finer k-mesh than the energies' moved an energy of adsorption by up to 0.03 eV (2.3%), a wider cell (where the site was the same) by 0.04 eV (2.8%), and more held layers by 0.11 eV (7.6%), where the percentages are of those energies' mean size.", "method": "Plane-wave PAW DFT in our DFT code. rev-vdW-DF2 made the structures and vibrations, from starts that learned potentials proposed, and r²SCAN+rVV10, optB88-vdW and RPBE are single points on those structures. optB88-vdW is close kin to rev-vdW-DF2, so their agreement shows little. RPBE has no dispersion, so it binds large fragments too weakly, to the slab and to each other. A star marks what is adsorbed. Energies are electronic, with no zero-point energy unless they say so. PET-MAD ran with D3 dispersion. The slab is Al84Sc28, with its lowest 56 atoms held, in a cell of 2.03 nm² by 27.5 Å, with a dipole correction. Its k-mesh is 2×2 shifted for structures and 2×2 shifted for energies, which are extrapolated from a Gaussian smearing of 0.2 eV. Each energy had a search for lower electronic states. rev-vdW-DF2's also tested for a magnet, and the other methods have spin only where it found one. In a bond or a structure the slab's atoms are marked (s) and the layer's (l), and z is from the slab's highest atom under the layer alone. Atoms count as bonded within 1.22 times the sum of their covalent radii plus 0.1 Å, and hollows of different stacking aren't told apart. Wavenumbers are with the slab held still, so by the reduced mass the stretch of a bond to one of its atoms is too low, by up to about half where that atom is much the lighter. The layer is held still too, so the stretch of a heavy atom's bond to one of its light atoms can be several times too low. The layer's copies are spectators, and whatever the equation names is added to them. Every structure has that same count, which stay whole on the slab but are arranged anew, and its energy is taken against the layer alone, as its own search arranged it, which needn't be the lowest way. What is added can squeeze the spectators into the rest of a small cell, which can cost more than on a wide face at this coverage. Only a metal atom that is added, bare or in a complex, may bond to spectators, and not if one of its ligands is their like. Any other bond to one counts as another species, and so as another step. Whether such a layer would form, or last at a process's temperature, isn't tested here. Each reactant and product is at its lowest found, in a cell of its own with the whole layer. But Sc(acac)3* was sought by landing the free molecule, so a lower form may lie behind a barrier. A path may pass through such a form, and the values still count from the given one.", "the_layer_alone_in_rev-vdW-DF2": {"copies_by_their_bonds": {"C to 1 Al; O to 1 Al and 1 Sc (×2)": 2, "C to 1 Al; O to 1 Al and 1 Sc; O to 2 Al and 1 Sc": 1}}, "search": "The learned potential PET-MAD began 64 scans, tried tops in 224 further arrangements of the spectators, and refined the lowest. DFT tried 2 of its lowest paths, and a lower one may exist. Moves between sites, of the spectators too, are taken to be faster than the step.", "known_errors": ["Against 15 barriers of small molecules on Ru, Rh, Ir and NiAl, derived from measurements (three are those of functionals that match molecular beams, one of them RPBE), the mean absolute error was 0.41 eV (46% of the mean size) in rev-vdW-DF2, 0.50 (55%) in r²SCAN+rVV10, 0.35 (39%) in optB88-vdW and 0.16 (18%) in RPBE. On average rev-vdW-DF2 put the 7 from the gas 0.56 eV (77%) too low, the 5 splittings on the surface 0.29 eV (31%) too low and the 3 recombinations 0.28 eV (22%) too high. In rev-vdW-DF2, 29 differences between them of over 0.2 eV (0.87 on average) were 58% off, and 86% had the right sign. So rev-vdW-DF2 missed our pass mark (0.2 eV and 25%, with differences under 50% off and 85% right in sign). RPBE met it. Trends between faces are barely tested. No measured case had a halogen, a precursor or a large ligand, or was on Mo or a silicide.", "In all 26 whole reactions that were checked against tabulated enthalpies (of metal halides, carbonyls and RuO₄), all four methods put the way from the gaseous precursor to the film too far uphill, by a mean 1.6 to 1.9 eV a molecule (47% to 57% of the mean size). Their spread doesn't show this error, and how it's shared among the steps is unknown.", "That check is of clean faces. Among spectators only two values were checked, water's binding among O on Ru and CO's barrier to burning among O on Rh (with 0.44 of a layer, against the measured 0.5), and the mean absolute error was 0.18 eV (20% of the mean size) in rev-vdW-DF2, 0.33 (37%) in r²SCAN+rVV10, 0.18 (21%) in optB88-vdW and 0.27 (30%) in RPBE. These are too few for a pass.", "A lower arrangement may exist. A fragment that is no step's reactant has seldom had such a start.", "Of 161 random states and tops on covered faces, a search twice as long from another seed found one lower by over 0.1 eV for 29 (18%), by 1.12 eV at most, and only a higher one for 25. It found one for 1 of the 2 that had none.", "In 14 random cases with no spin in the narrower cells, VASP's r²SCAN+rVV10 gave the saddles' heights over their two ends within 0.008 eV of this program's on average (1.0% of their mean size), and 0.04 eV at worst."], "outcome": "The top is a saddle that was converged on DFT's forces, with a negative curvature along its mode. DFT relaxations from its two sides gave the structures before and after it. Those could stop at 0.05 eV/Å, so either may be a shelf and no true minimum. It's the highest point of a path of several stages, not all of which DFT followed.", "top_above_the_reactants_eV": {"covered": {"rev-vdW-DF2": 1.0, "r²SCAN+rVV10": 1.32, "optB88-vdW": 0.97, "RPBE": 0.53, "range": "0.79 eV, 83% of their mean size (0.35 eV without RPBE)"}, "clean": {"rev-vdW-DF2": 0.54, "r²SCAN+rVV10": 0.72, "optB88-vdW": 0.58, "RPBE": 0.24}}, "top_above_the_free_molecule_eV": {"covered": {"rev-vdW-DF2": -1.43, "r²SCAN+rVV10": -1.18, "optB88-vdW": -1.78, "RPBE": 2.21, "range": "3.99 eV, 242% of their mean size (0.60 eV without RPBE)", "signs": "differ, but only by RPBE's"}, "clean": {"rev-vdW-DF2": -2.37, "r²SCAN+rVV10": -2.38, "optB88-vdW": -2.57, "RPBE": 0.96}}, "rise_of_the_top_from_the_clean_face_eV": {"rev-vdW-DF2": 0.95, "r²SCAN+rVV10": 1.21, "optB88-vdW": 0.79, "RPBE": 1.26, "range": "0.47 eV, 45% of their mean size (0.42 eV without RPBE)", "signs": "agree"}, "entrance": "PET-MAD pressed the molecule through the layer onto the slab and lifted it off in several ways, and DFT relaxed only the highest point of the lowest one or two, with the height of its centre held and springs that keep its bonds from stretching far, which can raise it. A point whose layer then moved by over 0.8 Å is passed over, so the easiest way in may be lower. It lay 5.4 Å from the slab, and at -0.19 eV against the free molecule in rev-vdW-DF2. So no clear barrier over the gas was seen, but the potential may hide one further in. The layer moved by up to 0.3 Å in that relaxation, so a point further in may lie higher.", "rates": {"about": "By transition-state theory, at kT/h over the highest in free energy of the top and the two sides, with no tunnelling, diffusion or count of equivalent paths. Where two fragments meet, a constant is per site, and is to be multiplied by both coverages. The adsorbate's atoms vibrate harmonically on a rigid slab, with imaginary modes and those under 50 cm⁻¹ raised to that, which understates the entropy of what is loosely bound. They leave out the layer's own vibrations and the entropy of its arrangements. The products apart have no energy here, so no rise to them is counted.", "°C": [200, 300, 400], "forward": {"rev-vdW-DF2_zero_point_change_to_the_top_eV": -0.03, "rev-vdW-DF2_prefactor_over_the_top_at_300_°C_per_s": "7.3e+12", "log10_rate_constant_per_s": {"rev-vdW-DF2": [2.5, 4.4, 5.6], "r²SCAN+rVV10": [-0.9, 1.5, 3.2], "optB88-vdW": [2.8, 4.6, 5.9], "RPBE": [7.5, 8.5, 9.1], "range": [8.4, 7.0, 5.9], "range_without_RPBE": [3.7, 3.1, 2.7]}}, "from_the_gas": {"about": "Of an ideal gas that is trapped at every collision, and then either leaves or takes this step, on 15 sites a nm². It assumes a free way to where the path begins, which may be a ready hole in the layer, so the real chance may be orders of magnitude lower.", "collisions_per_site_and_s_at_10_Pa": [4400.0, 4000.0, 3700.0], "log10_chance_per_collision_if_the_way_in_is_free": {"rev-vdW-DF2": [0.0, 0.0, 0.0], "r²SCAN+rVV10": [0.0, -0.1, -1.0], "optB88-vdW": [0.0, 0.0, 0.0], "RPBE": [-33.2, -29.2, -26.3], "range": [33.2, 29.2, 26.3], "range_without_RPBE": [0.0, 0.1, 1.0]}}}, "in_rev-vdW-DF2": {"apart": {"Sc(acac)3*": "Sc to 3 Al; C to 1 Sc (×3); O to 1 Al (×2); C to 1 Al; O to 1 Al and 1 Sc; O to 1 Sc"}, "along_the_path": {"before": {"eV_against_the_top_on_the_structures_mesh": -0.26, "parting_Sc1–O29_Å": 2.19, "bonded": "Sc to 3 Al and 1 Sc; O to 1 Sc (×2); O to 1 Al and 1 Sc; C to 1 Sc (×3); O to 1 Al (×2)"}, "top": {"eV_against_the_top_on_the_structures_mesh": 0.0, "parting_Sc1–O29_Å": 3.29, "bonded": "Sc to 3 Al and 1 Sc; O to 1 Sc; O to 1 Al and 1 Sc (×2); C to 1 Sc (×3); O to 1 Al (×2)"}, "after": {"eV_against_the_top_on_the_structures_mesh": -0.02, "parting_Sc1–O29_Å": 3.59, "bonded": "Sc to 3 Al and 1 Sc; O to 1 Sc; O to 1 Al and 1 Sc (×2); C to 1 Sc (×2); O to 1 Al (×2); C to 1 Al and 1 Sc"}}, "at_the_top": {"bonds_to_the_slab_Å": {"Sc1–Al(s)": [2.79, 2.93, 3.12], "Sc1–Sc(s)": [3.49], "O7–Sc(s)": [2.31], "O21–Al(s)": [1.99], "O21–Sc(s)": [2.17], "O29–Sc(s)": [2.14], "O29–Al(s)": [2.36], "C34–Sc(s)": [2.76], "O35–Al(s)": [1.96], "C36–Sc(s)": [2.43], "C38–Sc(s)": [2.56], "O43–Al(s)": [1.92]}, "own_bonds_Å": {"C2–C6": 1.49, "Sc1–O7": 2.18, "C6–O7": 1.31, "C6–C8": 1.41, "C8–C10": 1.4, "C10–C11": 1.5, "Sc1–O15": 2.0, "C10–O15": 1.3, "C16–C20": 1.49, "C20–O21": 1.33, "C20–C22": 1.4, "C22–C24": 1.41, "C24–C25": 1.49, "C24–O29": 1.31, "C30–C34": 1.5, "Sc1–O35": 2.14, "C34–O35": 1.39, "C34–C36": 1.38, "C36–C38": 1.45, "C38–C39": 1.52, "Sc1–O43": 2.04, "C38–O43": 1.43}, "bader_charge_e": -2.77, "bader_charges_e": {"Sc1": 1.81, "C2": -0.01, "C6": 0.66, "O7": -1.24, "C8": -0.05, "C10": 0.68, "C11": 0.02, "O15": -1.2, "C16": 0.01, "C20": 0.61, "O21": -1.36, "C22": -0.03, "C24": 0.66, "C25": 0.02, "O29": -1.29, "C30": 0.03, "C34": 0.39, "O35": -1.33, "C36": -0.17, "C38": 0.09, "C39": 0.02, "O43": -1.32}, "work_function_eV": {"the_layer_alone": 3.66, "with_it": 2.68}, "wavenumbers_cm-1": "33 44 52 63 73 83 90 102 114 117 122 127 133 144 158 160 161 176 183 190 194 200 208 214 218 225 237 241 245 246 264 272 282 291 308 347 355 394 405 412 417 433 440 459 489 495 526 541 558 587 613 637 641 649 779 784 785 811 832 900 908 919 934 945 990 990 995 995 999 1003 1006 1010 1010 1015 1024 1045 1153 1162 1172 1204 1244 1258 1277 1310 1327 1335 1340 1342 1343 1344 1347 1349 1379 1390 1400 1404 1405 1413 1415 1417 1421 1426 1432 1439 1450 1510 1513 1520 2846 2874 2882 2886 2902 2924 2933 2937 2950 2956 2978 2981 3009 3017 3022 3025 3026 3039 3053 3083 3098", "to_the_nearest_spectators_Å": ["H41–H(l) 2.19", "H19–H(l) 2.40", "H26–C(l) 2.87"], "structure_Å": "Sc1 0.00 0.00 1.96; C2 -4.24 0.99 3.07; H3 -4.24 1.95 2.53; H4 -4.83 0.29 2.43; H5 -4.73 1.09 4.04; C6 -2.84 0.48 3.19; O7 -2.14 0.43 2.08; C8 -2.38 0.04 4.45; H9 -3.09 0.10 5.26; C10 -1.11 -0.46 4.76; C11 -0.78 -0.93 6.14; H12 0.06 -0.33 6.54; H13 -1.63 -0.85 6.83; H14 -0.43 -1.97 6.11; O15 -0.14 -0.53 3.89; C16 4.42 -2.91 3.24; H17 4.75 -1.86 3.35; H18 4.36 -3.37 4.23; H19 5.20 -3.41 2.64; C20 3.11 -2.99 2.52; O21 3.13 -2.69 1.23; C22 1.95 -3.39 3.18; H23 2.06 -3.62 4.24; C24 0.64 -3.50 2.67; C25 -0.50 -3.92 3.53; H26 -0.95 -4.83 3.10; H27 -1.29 -3.14 3.53; H28 -0.19 -4.12 4.56; O29 0.34 -3.23 1.42; C30 4.13 0.73 2.80; H31 4.73 -0.02 2.26; H32 4.77 1.60 3.02; H33 3.81 0.28 3.76; C34 2.91 1.14 2.03; O35 2.11 0.08 1.62; C36 2.43 2.44 2.10; H37 3.12 3.18 2.53; C38 1.16 2.97 1.66; C39 0.61 4.05 2.58; H40 0.38 3.60 3.57; H41 -0.31 4.47 2.17; H42 1.34 4.86 2.72; O43 0.15 1.97 1.45; Sc(s) -2.70 0.65 -0.15; Al(s) 2.11 -0.21 -0.33; Al(s) -0.54 -1.12 -0.54; Al(s) -0.07 1.69 -0.43; Sc(s) 1.62 -3.04 -0.29; Al(s) 4.44 -2.17 -0.19; Al(s) -1.12 -4.11 -0.21; Sc(s) 2.76 2.61 -0.30; H(l) -1.67 5.89 3.14; H(l) 7.09 -3.33 4.12; C(l) -0.74 -7.62 2.44"}}, "notes": ["In RPBE the reactant lies above the free molecule at this structure, so barriers and rates from that state mean little there."], "doubts": ["Some of these results are doubtful; see the notes after them."], "notes_on_the_results": {"doubts": ["On a rigid slab the saddle has no imaginary mode, so its lowest one is left out of the rates."]}, "run_times": ["a search for a fragment's layers with the learned potential PET-MAD (252 atoms): 11,792 s on 16 vCPUs (AMD EPYC).", "anneals by molecular dynamics, and relaxations with a learned potential, and not DFT (154 atoms): 126 s on one shared H100.", "relaxations with a learned potential, and not DFT (154 atoms): 3 s on one shared H100.", "rev-vdW-DF2 relaxation of a slab in our DFT code, 4 runs (154 atoms): 178 to 298 s each on 16 vCPUs (AMD EPYC).", "rev-vdW-DF2 single point on a slab in our DFT code, with a search for lower electronic states, 3 runs (154 to 197 atoms): 129 to 766 s each on 16 vCPUs (AMD EPYC, Intel Xeon).", "a search for a fragment's poses with the learned potential PET-MAD (155 atoms): 2,924 s on 16 vCPUs (AMD EPYC).", "a search for a step's saddles with the learned potential PET-MAD, 2 runs (155 to 197 atoms): 4,273 to 12,973 s each on 16 vCPUs (AMD EPYC).", "a search for a fragment's poses among spectators with the learned potential PET-MAD (197 atoms): 3,237 s on 16 vCPUs (AMD EPYC).", "rev-vdW-DF2 search for a saddle and its ends in our DFT code, with the learned potential PET-MAD choosing the steps (197 atoms): 2,359 s on 16 vCPUs (AMD EPYC).", "r²SCAN+rVV10 single point on a slab in our DFT code, with a search for lower electronic states, 2 runs (154 to 197 atoms): 169 to 214 s each on 16 vCPUs (AMD EPYC).", "optB88-vdW single point on a slab in our DFT code, with a search for lower electronic states, 2 runs (154 to 197 atoms): 79 to 145 s each on 16 vCPUs (AMD EPYC, Intel Xeon).", "RPBE single point on a slab in our DFT code, with a search for lower electronic states, 2 runs (154 to 197 atoms): 36 to 70 s each on 16 vCPUs (AMD EPYC).", "rev-vdW-DF2 force constants of an adsorbate by finite differences in our DFT code, 8 runs (197 atoms): 919 to 2,119 s each on 16 vCPUs (AMD EPYC, Intel Xeon)."]}